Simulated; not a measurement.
{"formula": "C5H5NOS", "space_group": "Pna2_1", "property": "Bader charges", "method": {"name": "r²SCAN+rVV10, with Bader's analysis of the density", "program": "our DFT code", "known_error": "In our tests on over 100 crystals, our DFT code's and VASP's mean charges of an element differed by 0.01 e in the median, and by about 0.3 e at most, in perchlorates, where our DFT code's match a calculation with all the electrons."}, "notes": ["Sites are numbered by element in the order of the structure's list, and are given only where an element's atoms differ by 0.05 e or more.", "A Bader charge is not an oxidation state: in a salt it's usually smaller, and in an alloy it also counts how the atoms share the space.", "Our own script averages the atoms' charges, and gives any maximum of the density on a bond between two like atoms of a non-metal or metalloid to those atoms.", "The remaining notes are on the crystal's structure and ground state.", "In a crystal of molecules, the gap in r²SCAN+rVV10 was typically 35 to 45% narrower than by G₀W₀ in our tests."], "caution": "The crystal's structure or ground state is in some doubt; see the notes after the results.", "structure": {"cell": {"a": 22.378, "b": 3.713, "c": 6.397}, "sites": [["C", "4a", 0.0507, 0.2351, 0], ["C", "4a", 0.0987, 0.5122, 0.4336], ["C", "4a", 0.1119, 0.2367, 0.0692], ["C", "4a", 0.1342, 0.3554, 0.2598], ["C", "4a", 0.2178, 0.164, 0.1155], ["H", "4a", 0.019, 0.3725, 0.1051], ["H", "4a", 0.0608, 0.6689, 0.3765], ["H", "4a", 0.0811, 0.2998, 0.5353], ["H", "4a", 0.1271, 0.6852, 0.5288], ["H", "4a", 0.2353, 0.6017, 0.5958], ["O", "4a", 0.0336, 0.0919, 0.8379], ["N", "4a", 0.1943, 0.309, 0.2831], ["S", "4a", 0.1693, 0.0687, 0.9173]], "relaxed_in": "r²SCAN+rVV10", "starting_structure": "a measured one from the Crystallography Open Database"}, "values": {"mean_charges_e": {"C": 0.34, "H": 0.09, "O": -1.19, "N": -1.27, "S": 0.31}, "charges_of_unlike_sites_e": {"C1": 1.02, "C2": -0.03, "C3": -0.24, "C4": 0.51, "C5": 0.45, "H1": 0.09, "H2": 0.07, "H3": 0.08, "H4": 0.04, "H5": 0.15}, "mean_basin_volumes_Å3": {"C": 9.2, "H": 5.8, "O": 18.3, "N": 16.1, "S": 23.8}}, "ground_state": {"method": "r²SCAN+rVV10", "program": "our DFT code", "energy_above_hull_meV_per_atom": 255, "magnetic_order": "none"}, "notes_on_the_results": {"notes": ["The remaining notes are on the crystal's structure and ground state.", "Its volume ends 10% smaller than in the measured structure from which it began. The calculation leaves out thermal and zero-point expansion.", "Learned potentials relaxed some other structures of this formula and put them higher, and DFT didn't calculate them, so one may still be lower."]}, "run_times": {"this_property": ["Our DFT code, r²SCAN+rVV10 single point with Bader charges (52 atoms, 80 k-points): 34 s on 16 vCPUs (AMD EPYC)."]}}